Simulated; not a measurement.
{"material": "amorphous Ge₁₅Te₇₈Se₇", "nominal_atomic_percent": {"Ge": 15.0, "Se": 7.0, "Te": 78.0}, "how_its_cells_were_made": "A learned potential (a NEP) cooled 6 melts of about 100 atoms (starting temperature 1200 K) at 0.7 K/ps, under 0.3 GPa, and another, PET-MAD, annealed them. VASP, in r²SCAN+rVV10 without spin, then relaxed each glass's atoms and volume at 0 K. The melts were cooled under a load, which was chosen to bring six trial glasses near their measured densities. So fast a quench leaves more disorder than a real glass has, and the composition may really crystallise or unmix.", "cell": "Number 5 of 6. One cell's values scatter about the glass's.", "atoms_in_the_cell": {"Ge": 15, "Se": 7, "Te": 78}, "structure": {"method": "A learned potential's quench, last relaxed in r²SCAN+rVV10 by our DFT code.", "cubic_cell_side_angstrom": 15.113, "positions_angstrom": {"Ge": [[2.13, 2.05, 13.96], [8.19, 2.9, 0.0], [4.92, 12.87, 2.35], [13.14, 6.78, 12.05], [1.44, 13.68, 1.01], [1.48, 8.65, 11.59], [1.31, 4.97, 11.36], [5.14, 4.28, 1.47], [5.31, 12.33, 8.27], [0.02, 5.9, 7.46], [12.0, 1.52, 0.67], [13.71, 4.22, 0.09], [7.51, 10.66, 0.67], [8.69, 13.2, 2.85], [2.91, 6.18, 3.46]], "Se": [[9.57, 11.9, 1.03], [12.99, 2.44, 13.81], [6.76, 14.33, 1.95], [1.79, 6.71, 12.93], [7.37, 11.24, 8.51], [3.72, 12.89, 0.33], [3.75, 4.0, 3.48]], "Te": [[1.33, 14.18, 9.56], [12.15, 12.56, 9.35], [7.19, 14.59, 12.33], [1.16, 14.96, 6.9], [3.49, 13.67, 4.42], [11.46, 13.9, 13.36], [9.54, 0.64, 0.07], [14.15, 0.45, 3.79], [3.54, 7.56, 1.29], [14.22, 0.5, 10.64], [8.68, 0.34, 9.97], [2.46, 9.84, 2.71], [11.35, 9.07, 6.65], [5.39, 5.29, 13.7], [4.18, 11.4, 6.1], [11.03, 0.95, 11.43], [14.22, 12.01, 6.47], [2.76, 2.79, 11.51], [12.47, 3.53, 2.3], [11.42, 5.08, 5.88], [2.44, 2.35, 6.75], [6.76, 8.98, 6.99], [4.24, 1.58, 0.44], [5.72, 14.95, 8.42], [4.61, 14.78, 11.39], [0.95, 10.19, 8.01], [0.57, 8.16, 6.03], [8.32, 11.69, 4.93], [10.28, 8.13, 2.38], [3.24, 9.11, 9.63], [13.36, 10.08, 2.81], [2.11, 5.87, 9.05], [10.25, 9.95, 13.59], [13.38, 1.45, 8.14], [10.73, 10.17, 9.5], [13.64, 12.61, 12.06], [6.29, 2.69, 13.29], [5.34, 5.6, 10.91], [7.28, 2.95, 2.46], [3.65, 7.42, 5.67], [8.11, 2.47, 6.13], [7.57, 14.82, 6.11], [6.25, 11.39, 13.53], [14.18, 10.81, 14.13], [9.03, 5.53, 2.74], [0.26, 6.06, 3.47], [5.85, 10.48, 2.78], [1.03, 14.85, 13.65], [12.2, 7.4, 4.42], [12.58, 6.03, 8.2], [13.25, 14.44, 1.47], [0.18, 11.82, 3.88], [11.86, 15.0, 5.5], [6.33, 6.34, 5.44], [3.88, 11.89, 10.48], [8.62, 10.8, 11.49], [7.27, 3.43, 8.56], [1.18, 4.02, 0.33], [11.1, 2.72, 8.95], [8.41, 7.57, 8.71], [9.88, 13.87, 7.87], [2.29, 0.74, 2.4], [13.9, 4.39, 11.26], [6.89, 7.97, 10.99], [0.27, 8.41, 1.62], [0.27, 3.8, 5.76], [4.74, 9.12, 13.51], [9.73, 4.96, 14.75], [8.35, 8.27, 15.06], [1.81, 10.43, 13.52], [9.96, 0.35, 3.54], [14.21, 8.67, 10.51], [10.01, 4.34, 11.98], [11.16, 11.55, 5.42], [12.94, 6.69, 14.68], [6.58, 6.91, 2.22], [10.61, 6.91, 11.29], [5.16, 4.87, 7.52]]}}, "density": {"method": "The volume that VASP's r²SCAN+rVV10 gave after the learned potential's quench.", "known_error": "It was about 4% under the measured density in 32 chalcogenide glasses and films.", "g_per_cm3": 5.58}, "thermal_conductivity": {"method": "Calculated by the harmonic theory of Allen and Feldman, in r²SCAN+rVV10 without spin, by our plane-wave PAW DFT code. That relaxed the cell's atoms again at its volume, to 0.003 eV/Å, and found its force constants by perturbation theory, at 300 eV and Γ. They were interpolated to 4×4×4 wavevectors. The long-ranged forces of the Born charges are left out in this cell, where the filled and empty levels at that k-point, which may be a defect's, lie within 0.5 eV, and the levels there are smeared by 0.05 eV. A mode's diffusivity sums its couplings to the others by the heat flux, and we gave that sum's delta function a Gaussian's standard deviation of 0.27 meV, which is four spacings of the lower half of the modes. The modes have Bose–Einstein statistics, and the structure is frozen at every temperature. Anharmonicity, the long free paths of sound waves, any electrons' heat and a film's interfaces are left out.", "known_error": "It usually reads low, and it failed its check on changes. For about 35 chalcogenide glasses and films at room temperature, it gave a median of about 0.75 of the measured value, and 0.6 to 1.15 for eight in ten. Most bulk selenides read about 0.7, as did Ge₂Sb₂Te₅, the best-measured film, while one laboratory's films and two Te-rich glasses mostly read high. It followed the changes among bulk Ge–Ga–Se glasses, but among like tellurides it did worse than assuming none. Other temperatures are unchecked, and many such glasses soften or crystallise below 600 K.", "at_300_k_w_per_m_k": 0.135, "along_x_y_and_z_at_300_k_w_per_m_k": [0.139, 0.128, 0.138], "by_temperature_w_per_m_k": {"100 K": 0.128, "150 K": 0.132, "200 K": 0.134, "250 K": 0.134, "300 K": 0.135, "400 K": 0.135, "500 K": 0.136, "600 K": 0.136}}, "run_times": ["r²SCAN+rVV10 relaxation, perturbation theory and Allen–Feldman sums in our DFT code (100 atoms): 3,905 s on 16 vCPUs (AMD EPYC)."]}